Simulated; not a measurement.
{"formula": "Zr3AlN", "space_group": "Cmcm", "property": "electron–phonon coupling and superconductivity", "method": {"name": "Harmonic phonons and their coupling to the electrons by linear response in r²SCAN, without spin–orbit coupling, and then the isotropic Eliashberg equations, with an assumed μ* of 0.13, the conventional value (arXiv:cond-mat/9604124), which we take at the phonons' root mean square energy", "program": "dft", "known_error": "In our tests on 39 superconductors it gave 0.3 to 5.5 times the measured transition temperature, and typically 1.3 times, on 20 its λ was typically 1.5 times the value inferred from experiment, and a few metals that hardly superconduct, or don't, got transitions of up to 12 K."}, "notes": ["The mesh of phonons stands for a supercell 12 Å wide. The electrons' smearing of 0.4 eV, with which the phonons were calculated, can hide a weak charge-density wave. For the sums over the Fermi surface, the phonons and their coupling were interpolated onto a much denser mesh.", "A transition temperature of zero means that none was found down to 0.1 K.", "Our own script gets the gap at 0 K, which is Δ and not 2Δ, from the isotropic transition by Mitrović's fit, the coherence length from that gap, and the penetration depth from λ and the plasma energy, as means over directions for a crystal without defects."], "caution": "Some of these results are doubtful; see the notes after them.", "structure": {"cell": {"a": 3.37, "b": 11.54, "c": 8.996}, "sites": [["Zr", "4c", 0, 0.0451, 0.25], ["Zr", "8f", 0, 0.3733, 0.0422], ["Al", "4c", 0, 0.7474, 0.25], ["N", "4a", 0, 0, 0]], "relaxed_in": "r²SCAN", "starting_structure": "a calculated one from the Materials Project"}, "values": {"electron_phonon_coupling_lambda": 0.37, "lambda_by_the_element_that_moves": {"Zr": 0.28, "Al": 0.06, "N": 0.04}, "three_lowest_branches_share_of_lambda_percent": 17, "most_strongly_coupled_share_of_the_zone_that_gives_half_of_lambda_percent": 41, "superconducting_temperature_K": 0.23, "superconducting_temperature_at_other_mu_star_K": {"0.10": 0.63, "0.16": 0}, "superconducting_temperature_anisotropic_K": 0.24, "superconducting_temperature_by_mcmillans_formula_K": 0.26, "superconducting_temperature_by_allen_and_dynes_formula_K": 0.26, "superconducting_gap_meV": 0.035, "london_penetration_depth_nm": 62, "coherence_length_nm": 1800, "sommerfeld_coefficient_with_phonon_enhancement_mJ_per_K2_per_mol_of_formula_units": 8.5, "states_of_both_spins_at_fermi_level_per_eV_per_atom": 0.53, "plasma_energy_eV": 3.7, "root_mean_square_fermi_speed_1e6_m_per_s": 0.42, "coupling_weighted_logarithmic_mean_phonon_energy_meV": 23, "coupling_weighted_root_mean_square_phonon_energy_meV": 28, "lambda_times_mean_square_phonon_energy_meV2": 300, "phonon_energy_below_which_half_of_lambda_lies_meV": 21, "highest_phonon_energy_meV": 63}, "ground_state": {"method": "r²SCAN", "program": "dft", "energy_above_hull_meV_per_atom": 0, "magnetic_order": "none"}, "notes_on_the_results": {"notes": ["The anisotropic transition temperature is from equations that let the gap vary over the Fermi surface, and follow the density of states away from the Fermi level. At a quarter of that temperature, the middle 90% of the states at the Fermi level have gaps of 0.030 to 0.043 meV, a spread of 35% of their mean. With a transition under 1 K, that spread is unsure, and isn't among the values.", "With an eighth of the points on the mesh for the Fermi surface, λ comes out 2% lower, and the transition within 0.1 K. The full mesh's density of states is within 3% of the converged one. The phonons' own mesh wasn't refined. At q = (0, 0, 0.5), q = (0, 1, 0), q = (0.5, 0.5, 0) and q = (0.5, 0.5, 0.5) in the reciprocal axes of the cell that is given, where a distortion would double the primitive cell, the phonons are merely interpolated, so an instability there could be missed."]}, "run_times": {"this_property": ["r²SCAN single point, 2 runs (10 atoms): 7 s (81 k-points) and 21 s (576 k-points) on 4 vCPUs (AMD EPYC).", "r²SCAN relaxation (10 atoms, 288 k-points, 3 steps): 11 s on 16 vCPUs (AMD EPYC).", "r²SCAN DFPT electron–phonon coupling with its ground state, Boltzmann resistivity and Eliashberg equations (10 atoms, 270 k-points, 10-point q-mesh, 5,120-point fine k- and q-mesh): 79 min on 60 vCPUs (Intel Xeon).", "Together these used 80 vCPU-hours."]}}